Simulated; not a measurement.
{"formula": "Sc5Ag", "space_group": "P4/mmm", "property": "a calculation that gave no result", "of": {"calculation": "magnetocrystalline anisotropy", "settings": {"functional": "r2SCAN", "self-consistent": false}}, "method": {"name": "magnetocrystalline anisotropy, for the crystal as relaxed in r²SCAN", "program": "dft"}, "notes": ["The remaining notes are on the crystal's structure and ground state.", "r²SCAN can give a metal moments that are too large, or that the real one lacks, and can choose the wrong order."], "caution": "The crystal's structure or ground state is in some doubt; see the notes after the results.", "structure": {"cell": {"a": 3.427, "c": 11.932}, "sites": [["Sc", "1a", 0, 0, 0], ["Sc", "2g", 0, 0, 0.3566], ["Sc", "2h", 0.5, 0.5, 0.1807], ["Ag", "1d", 0.5, 0.5, 0.5]], "relaxed_in": "r²SCAN", "starting_structure": "a calculated one from the Alexandria database"}, "ground_state": {"method": "r²SCAN", "program": "dft", "energy_above_hull_meV_per_atom": 50, "magnetic_order": "ferrimagnetic", "kind_of_order_is_decided_in_this_method": false}, "notes_on_the_results": {"notes": ["The anisotropy is not settled, since the spins' response to spin–orbit coupling could not be solved.", "The remaining notes are on the crystal's structure and ground state.", "The magnetic order is undecided, since the lowest states are too close to rank with confidence."]}, "run_times": {"this_calculation": ["r²SCAN single point with force-theorem magnetic anisotropy, stopped by an error (6 atoms, 288 k-points, spin-polarised): 25 s on 16 vCPUs (AMD EPYC)."]}}